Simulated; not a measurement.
{"formula": "Te", "space_group": "P3_121", "property": "the gap and the moments in a hybrid functional", "method": {"name": "a hybrid functional, starting from the crystal as relaxed in r²SCAN+rVV10", "program": "dft", "settings": {"hybrid": "r2SCAN0"}, "run_in": "r²SCAN0", "as_run": ["The DFT code calculated the crystal as relaxed in r²SCAN+rVV10, with no atom moved, in r²SCAN0, which has 25% exact exchange at every range, with the rest of exchange and correlation from r²SCAN."], "in_general": "Bands and any moments are made self-consistent in the hybrid from the ground state's magnetic order, with atoms held and without spin–orbit coupling. The less a crystal screens, the more exact exchange it needs. In our tests against 125 nonmagnetic solids' measured gaps, HSE06 was mostly nearer where PBE0 gave under 5 eV, which averaged 0.5 too wide. PBE0 was nearer above. Beyond 6.5 eV both fell short. The DFT code gives the levels and the moments, and our own scripts find the band edges among them.", "caveats": ["Spin–orbit coupling, which is left out, may narrow this gap. In our tests on 257 tellurides, pooled over methods from PBE and r²SCAN to hybrids and G₀W₀, it took 0.2 eV off the gap in the median, and up to 0.6."]}, "notes": ["The DFT code calculated the crystal as relaxed in r²SCAN+rVV10, with no atom moved, in r²SCAN0, which has 25% exact exchange at every range, with the rest of exchange and correlation from r²SCAN."], "structure": {"cell": {"a": 4.466, "c": 5.949}, "sites": [["Te", "3a", 0.2649, 0, "1/3"]], "relaxed_in": "r²SCAN+rVV10", "starting_structure": "a measured one from the Crystallography Open Database"}, "values": {"band_gap_by_r²SCAN0_in_eV": 1.28}, "notes_on_the_results": {"notes": ["Band gap (r²SCAN0): 1.28 eV, indirect, from a point near k = (0.33, 0.33, 0.47) to H. At their nearest, the two edges' k-points lie 0.03 Å⁻¹ apart. The least direct gap is 1.32 eV, at H. Spin–orbit coupling, which is left out, may narrow this gap. In our tests on 257 tellurides, pooled over methods from PBE and r²SCAN to hybrids and G₀W₀, it took 0.2 eV off the gap in the median, and up to 0.6. r²SCAN+rVV10's own gap is 0.31 eV, and its least direct gap is 0.33 eV. Here k is in the reciprocal axes of the conventional cell."]}, "run_times": {"this_calculation": ["r²SCAN0 single point (3 atoms, 144 k-points): 9 s on 16 vCPUs (AMD EPYC).", "r²SCAN0 single point with band energies (3 atoms, 144 k-points, bands at 3 k-points): 16 s on 16 vCPUs (AMD EPYC).", "Together these used 6.7 vCPU-minutes."]}}